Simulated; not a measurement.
{"formula": "MgNiO2", "space_group": "I4_1/amd", "property": "surface energy and band edges", "of": {"face": "(1 0 1)", "termination": "MgO, with NiO at 0.94 Å beneath it as cut"}, "method": {"name": "r²SCAN+U (U = 2.4 eV on Ni) on a slab, with HSE06 for the band edges that are marked so", "program": "dft", "known_error": "Magnets with a gap are untested, and on ten faces of other crystals ionisation energies were on average 0.8 eV too low in r²SCAN and 0.4 eV off in HSE06, and up to 1.7 and 1.1 too low. No slab in those tests had a U."}, "notes": ["The slab was started in the crystal's magnetic order, and no other was tried at the face.", "The band edges are the crystal's own, and leave out the face's states in the gap.", "The moments are sizes, for each element's outermost atoms, however deep those lie. Each is within a sphere whose radius is about 0.4 of its atom's shortest bond, so a change in that bond at the face changes the value by that alone.", "The cut breaks 20.4 Mg–O (2.09 to 2.10 Å) and 10.2 Ni–O (2.10 Å) bonds per nm², for the two new faces together.", "With a U, the d or f electrons at a face may have several states, and no other was sought.", "The slab is bare and stoichiometric. A learned potential (PET-OMat) chose its cut and starting positions, from which r²SCAN+U relaxed it, with its middle held. A reconstruction may have been missed.", "The remaining notes are on the crystal's structure and ground state.", "In our tests on oxides of divalent Mn or Ni, the gap in r²SCAN with a U was mostly too narrow, by up to 1.8 eV.", "r²SCAN+U can choose the wrong magnetic order, or give one to a crystal that really has none."], "structure": {"origin_choice": 2, "cell": {"a": 4.191, "c": 8.371}, "sites": [["Mg", "4a", 0, 0.75, 0.125], ["Ni", "4b", 0, 0.25, 0.375], ["O", "8e", 0, 0.25, 0.1244]], "relaxed_in": "r²SCAN+U (U = 2.4 eV on Ni)", "starting_structure": "a calculated one from the Alexandria database", "slab": {"atoms": 80, "thickness_A": 18.7, "surface_cell": {"a": 5.13, "b": 7.84, "gamma": 102.6}}}, "values": {"surface_energy_J_per_m2": 1.78, "ionisation_energy_eV": 5.08, "electron_affinity_eV": 1.23, "ionisation_energy_hse06_eV": 5.59, "electron_affinity_hse06_eV": 0.6, "gap_at_face_eV": 2.74, "filled_surface_states_above_valence_top_eV": 0.33, "empty_surface_states_below_conduction_bottom_eV": 0.77, "tensile_surface_stress_averaged_over_directions_N_per_m": 1.9, "outer_atoms_move_out_from_slab_middle_A": {"Mg": -0.1, "O": 0.01}, "moment_within_spheres_of_topmost_atoms_μB": {"Ni": 1.6}, "their_moment_within_spheres_in_the_crystal_μB": {"Ni": 1.66}}, "ground_state": {"method": "r²SCAN+U", "program": "dft", "energy_above_hull_meV_per_atom": 0, "magnetic_order": "antiferromagnetic"}, "notes_on_the_results": {"notes": ["Another cut of this face gives 1.84 J/m²."]}, "run_times": {"this_property": ["The learned potential PET-OMat, first guess at the structure, which DFT may not use (16 atoms): 7 s on 4 vCPUs (AMD EPYC).", "The learned potential PET-OMat, screening and relaxations of candidate slabs, 4 runs: from 31 s (at most 96 atoms, 1 face) to 88 s (at most 200 atoms, 4 faces) on 16 vCPUs (AMD EPYC), summing to 3.9 min.", "r²SCAN+U relaxation in a fixed cell, 8 runs (spin-polarised, cell with vacuum): from 22 s (48 atoms, 9 k-points, 4 steps) to 85 s (128 atoms, 4 k-points, 3 steps) on 16 vCPUs (AMD EPYC), summing to 6.4 min.", "r²SCAN+U single point, 12 runs (spin-polarised, cell with vacuum): from 14 s (48 atoms, 6 k-points) to 2.1 min (128 atoms, 9 k-points) on 16 vCPUs (AMD EPYC), summing to 9.1 min.", "r²SCAN+U single point, 3 runs (16 atoms, spin-polarised): from 16 s (108 k-points) to 21 s (84 k-points) on 4 vCPUs (AMD EPYC), summing to 55 s.", "r²SCAN+U single point with band energies, 4 runs (spin-polarised, cell with vacuum): from 1.8 min (80 atoms, 12 k-points, bands at 29 k-points) to 4.3 min (128 atoms, 9 k-points, bands at 20 k-points) on 16 vCPUs (AMD EPYC), summing to 11 min.", "r²SCAN+U single point with band energies, 2 runs (16 atoms, bands at 1 k-point, spin-polarised): 11 s (48 k-points) and 12 s (40 k-points) on 4 vCPUs (AMD EPYC).", "HSE06 single point with band energies (16 atoms, 40 k-points, bands at 8 k-points, spin-polarised): 27 s on 16 vCPUs (AMD EPYC).", "HSE06 single point, 4 runs (spin-polarised, cell with vacuum): from 2.4 min (48 atoms, 9 k-points) to 3.8 min (80 atoms, 4 k-points) on 16 vCPUs (AMD EPYC), summing to 12 min.", "Together these used 12 vCPU-hours.", "These runs were for 4 cuts of its faces together."]}}